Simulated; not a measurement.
{"formula": "Ti3Ir2Ga", "space_group": "P4/mmm", "property": "plasma frequency and Fermi velocity", "method": {"name": "r²SCAN", "program": "The DFT code and BoltzTraP2 26.3.1", "known_error": "In our tests on 28 metals, its plasma frequencies missed the measured ones by 13% in the median and were mostly too high, most of all in the magnets Fe and FeSn, at 1.7 and 2.6 times the measured."}, "notes": ["BoltzTraP2 interpolated the bands from 13455 irreducible k-points. The sums over the Fermi surface are at 300 K, without spin–orbit coupling. The plasma frequency is Drude's, unscreened. All electrons are taken to have one mean free path λ, which isn't calculated. Correlations that make electrons heavier are left out.", "These are the figures of the magnetic order that is given, and can change much with that order.", "The remaining notes are on the crystal's structure and ground state.", "r²SCAN can give a metal moments that are too large, or that the real one lacks, and can choose the wrong order."], "caution": "The crystal's structure or ground state is in some doubt; see the notes after the results.", "structure": {"cell": {"a": 2.897, "c": 10.994}, "sites": [["Ti", "1a", 0, 0, 0], ["Ti", "2g", 0, 0, 0.3171], ["Ir", "2h", 0.5, 0.5, 0.1523], ["Ga", "1d", 0.5, 0.5, 0.5]], "relaxed_in": "r²SCAN", "starting_structure": "a calculated one from the Alexandria database"}, "values": {"plasma_frequency_eV": 3.53, "rms_fermi_velocity_1e5_m_per_s": 3.48, "resistivity_times_mean_free_path_1e-16_ohm_m2": 14.8, "lowest_plasma_frequency_eV": 2.16, "highest_plasma_frequency_eV": 4.05, "resistivity_times_mean_free_path_along_best_axis_1e-16_ohm_m2": 11.0, "resistivity_times_mean_free_path_along_worst_axis_1e-16_ohm_m2": 47.4}, "ground_state": {"method": "r²SCAN", "program": "dft", "energy_above_hull_meV_per_atom": 40, "magnetic_order": "antiferromagnetic", "kind_of_order_is_decided_in_this_method": false}, "notes_on_the_results": {"notes": ["The plasma frequency is 4.05 eV in the ab plane and 2.16 along c, with a root mean square of 3.53. On their own k-mesh, these sums have 0.61 states per eV and atom at the Fermi level.", "The resistivity times λ is 11.0 × 10⁻¹⁶ Ω m² in the ab plane and 47.4 along c, with a harmonic mean of 14.8.", "The remaining notes are on the crystal's structure and ground state.", "The magnetic order is undecided, since the lowest states are too close to rank with confidence."]}, "run_times": {"this_property": ["r²SCAN single point with band energies, 49 runs (12 atoms, 576 k-points, spin-polarised): from 15 s (bands at 63 k-points) to 49 s (bands at 538 k-points) on 16 vCPUs (AMD EPYC), summing to 32 min.", "BoltzTraP2, band interpolation and Boltzmann transport, 5 runs (12 atoms): from 7 s (26 bands, 135 irreducible k-points) to 37 s (26 bands, 1,863 irreducible k-points) on 4 vCPUs (AMD EPYC), summing to 69 s.", "BoltzTraP2, band interpolation and Boltzmann transport, 2 runs (12 atoms, 26 bands): 3.4 min (4,917 irreducible k-points) and 17 min (13,455 irreducible k-points) on 32 vCPUs (AMD EPYC).", "Together these used 19 vCPU-hours."]}}